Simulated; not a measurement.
{"formula": "NiSn2Te2F2", "space_group": "P-4m2", "property": "relaxed structure and formation energy", "method": {"name": "r²SCAN", "program": "dft", "known_error": "On compounds other than oxides and halides in our tests, it missed measured formation enthalpies by 0.06 eV per atom and volumes by 1.6% on average. Its competing phases and elements may have used any of our builds. Put on one zero, their energies agreed within 0.13 meV per atom in nine of ten, but about one magnetic run in fifty ended in another state."}, "notes": ["A learned potential took the relaxation's first steps, and DFT finished it. No distortion of lower symmetry was looked for, except any that an order of spins or orbitals brings, so the crystal may be unstable against one.", "The values with spin–orbit coupling rest on a further run, with no atom moved. All the others leave it out.", "The hull is built from a list of measured and predicted phases of these elements, in the same method. Most of those were relaxed by a learned potential and then loosely by DFT, which in a few left the potential's cell as it was.", "In our tests the cohesive energies of 22 transition metals missed by 0.4 eV per atom on average, and a compound carries its elements' errors in proportion.", "The states at the Fermi level are averaged over about 0.1 eV.", "A label such as F1 counts that element's sites, in the structure's order.", "Our list of phases has no other structure of this formula, so none was compared."], "structure": {"cell": {"a": 4.012, "c": 9.201}, "sites": [["Ni", "1a", 0, 0, 0], ["Sn", "2g", 0, 0.5, 0.3365], ["Te", "2g", 0, 0.5, 0.8416], ["F", "1c", 0.5, 0.5, 0.5], ["F", "1d", 0, 0, 0.5]], "relaxed_in": "r²SCAN", "before_relaxation": {"source": "a calculated one from the Open Quantum Materials Database", "space_group": "P-4m2", "cell": {"a": 4.002, "c": 9.147}, "sites": [["Ni", "1a", 0, 0, 0], ["Sn", "2g", 0, 0.5, 0.3343], ["Te", "2g", 0, 0.5, 0.8413], ["F", "1c", 0.5, 0.5, 0.5], ["F", "1d", 0, 0, 0.5]]}}, "values": {"formation_energy_eV_per_atom": -0.968, "energy_above_hull_meV_per_atom": 209, "cohesive_energy_eV_per_atom": 3.46, "band_gap_eV": 0.0, "states_at_fermi_level_per_eV_per_atom": 0.47, "unenhanced_sommerfeld_coefficient_mJ_per_K2_per_mol_of_atoms": 1.1, "density_g_per_cm3": 6.61, "volume_Å3_per_atom": 21.16, "magnetic_order": "none", "formation_energy_with_spin_orbit_eV_per_atom": -0.958, "band_gap_with_spin_orbit_eV": 0.0, "states_at_fermi_level_with_spin_orbit_per_eV_per_atom": 0.46, "dimensions_of_bonding": 3, "is_polar": false, "nearest_neighbours_Å": {"Ni–Te": 2.48, "Sn–F": 2.51}, "neighbours": {"Ni": "4 Te at 2.48 Å [NiTe₄ tetrahedron]", "Sn": "4 F at 2.51 Å and 4 Te at 3.28 Å [SnF₄Te₄ square antiprism]", "Te": "2 Ni at 2.48 Å (108° apart) and 4 Sn at 3.28 Å", "F1": "4 Sn at 2.51 Å", "F2": "4 Sn at 2.51 Å"}, "shortest_distances_of_other_pairs_Å": {"Ni–Sn": 3.69}, "lowest_mixture_of_other_formulas": [{"formula": "SnF2", "space_group": "Pbcn", "share_of_atoms": 0.429, "formation_energy_eV_per_atom": -2.406, "structure_is_from": "our own calculations"}, {"formula": "Ni2SnTe2", "space_group": "P6_3/mmc", "share_of_atoms": 0.238, "formation_energy_eV_per_atom": -0.265, "structure_is_by_analogy": true}, {"formula": "SnTe", "space_group": "R3m", "share_of_atoms": 0.191, "formation_energy_eV_per_atom": -0.265, "structure_is_by_analogy": true}, {"formula": "NiTe2", "space_group": "P-3m1", "share_of_atoms": 0.143, "formation_energy_eV_per_atom": -0.225, "structure_is_from": "the Materials Project"}], "energy_above_that_mixture_meV_per_atom": 209}, "notes_on_the_results": {"notes": ["Through its 4 Te, Ni shares edges with 4 Sn, and corners with 4 Ni (Ni–Te–Ni 108°) and 8 Sn. Through its 4 Te and 4 F, Sn shares faces with 4 Sn, edges with 2 Ni and 4 Sn, and corners with 4 Ni and 4 Sn.", "The formation energy is relative to ferromagnetic fcc Ni, grey Sn, trigonal Te and F₂ molecules.", "The SnF₂ in the mixture lies 4 meV per atom below a measured form, which is in space group C2/c (COD 1523455).", "No lower state came from starting with parallel or opposed spins. The first, coarse run had moments, which died in the relaxation."]}, "run_times": {"relaxation_and_ground_state": ["The learned potential PET-OMat, first guess at the structure, which DFT may not use (7 atoms): 15 s on 4 vCPUs (AMD EPYC).", "r²SCAN single point, 8 runs: from 11 s (7 atoms, 256 k-points, light settings) to 36 s (14 atoms, 128 k-points, spin-polarised, light settings) on 4 vCPUs (AMD EPYC), summing to 3.0 min.", "r²SCAN single point (14 atoms, 128 k-points, spin-polarised, light settings): 15 s on 16 vCPUs (AMD EPYC).", "r²SCAN relaxation, 3 runs (7 atoms): from 11 s (576 k-points, 5 steps) to 27 s (256 k-points, spin-polarised, 8 steps) on 16 vCPUs (AMD EPYC), summing to 65 s.", "r²SCAN single point with band energies (7 atoms, 294 k-points, bands at 148 k-points): 22 s on 4 vCPUs (AMD EPYC).", "r²SCAN single point with density of states (7 atoms, 128 k-points, 1,024-point k-mesh for the density of states): 24 s on 4 vCPUs (AMD EPYC).", "r²SCAN+SOC single point with density of states (7 atoms, 128 k-points, 1,024-point k-mesh for the density of states): 20 s on 16 vCPUs (AMD EPYC).", "Together these used 43 vCPU-minutes."]}}